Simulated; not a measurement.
{"formula": "La3Si2O7Cl3", "space_group": "P2_1", "property": "elastic stiffness", "method": {"name": "r²SCAN, from the stresses under strains of about 1% with the atoms relaxed, at 0 K", "program": "dft", "known_error": "In our tests of r²SCAN on semiconductors and insulators without moments, the bulk modulus was typically 6% from the measured one (167 crystals), and the shear modulus 4%, mostly too high (57)."}, "notes": ["The constants are the independent ones, in Voigt's notation, with x along a and y in the plane of a and b.", "The first three moduli are a polycrystal's, as Hill's means of Reuss's and Voigt's bounds, and they give the sound speeds and the Debye temperature. The hydrostatic bulk modulus is a single crystal's, in the limit of zero pressure. The minimum conductivity is Cahill's estimate of what vibrations alone would carry in the same solid fully disordered, at high temperature, and isn't the crystal's.", "An elastically stable crystal can still have unstable vibrations.", "The remaining notes are on the crystal's structure and ground state.", "The gap in r²SCAN is typically 20 to 30% too narrow, by our tests."], "values": {"bulk_modulus_GPa": 85.2, "shear_modulus_GPa": 44.5, "young_modulus_GPa": 114, "poisson_ratio": 0.28, "elastically_stable": true, "elastic_constants_GPa": {"C11": 145, "C12": 56.1, "C13": 59.5, "C22": 132, "C23": 52.8, "C33": 155, "C44": 47.0, "C55": 48.2, "C66": 40.5, "C15": 2.5, "C25": -3.4, "C35": -1.3, "C46": -3.1}, "density_g_per_cm3": 4.67, "hydrostatic_bulk_modulus_GPa": 85.0, "bulk_modulus_bounds_GPa": [85.0, 85.4], "shear_modulus_bounds_GPa": [44.3, 44.7], "universal_anisotropy_index": 0.06, "bulk_over_shear_modulus": 1.91, "young_moduli_along_x_y_z_GPa": [110, 104, 122], "linear_compressibilities_along_x_y_z_per_TPa": [3.69, 4.61, 3.47], "longitudinal_sound_speed_km_per_s": 5.56, "transverse_sound_speed_km_per_s": 3.09, "mean_sound_speed_km_per_s": 3.44, "debye_temperature_K": 403, "minimum_lattice_thermal_conductivity_W_per_m_K": 1.0}, "structure": {"cell": {"a": 5.382, "b": 12.168, "c": 7.929, "beta": 108.82}, "sites": [["La", "2a", 0.0229, 0, 0.4213], ["La", "2a", 0.2878, 0.9745, 0.9707], ["La", "2a", 0.4359, 0.2535, 0.2999], ["Si", "2a", 0.217, 0.6611, 0.9347], ["Si", "2a", 0.3903, 0.5494, 0.3156], ["O", "2a", 0.0884, 0.1226, 0.129], ["O", "2a", 0.1008, 0.5075, 0.3072], ["O", "2a", 0.2698, 0.7876, 0.9021], ["O", "2a", 0.359, 0.5935, 0.811], ["O", "2a", 0.377, 0.6219, 0.1381], ["O", "2a", 0.4125, 0.9487, 0.6966], ["O", "2a", 0.4474, 0.1112, 0.5031], ["Cl", "2a", 0.0122, 0.75, 0.4937], ["Cl", "2a", 0.1593, 0.3743, 0.9405], ["Cl", "2a", 0.4583, 0.8803, 0.3362]], "relaxed_in": "r²SCAN", "starting_structure": "a measured one from the Crystallography Open Database"}, "ground_state": {"method": "r²SCAN", "program": "dft", "energy_above_hull_meV_per_atom": 0, "magnetic_order": "none"}, "run_times": {"this_property": ["r²SCAN relaxation in a fixed cell for the elastic constants, 3 runs (30 atoms, 40 k-points): from 58 s (3 steps) to 6.0 min (6 steps) on 4 vCPUs, summing to 9.4 min.", "r²SCAN relaxation in a fixed cell for the elastic constants, 6 runs (30 atoms, 40 k-points): from 36 s (6 steps) to 84 s (7 steps) on 16 vCPUs (AMD EPYC), summing to 5.6 min.", "Together these used 2.1 vCPU-hours."]}}